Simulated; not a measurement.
{"formula": "La3ScMg2", "space_group": "P4/mmm", "property": "orbital make-up of the electronic states", "method": {"name": "r²SCAN, with Löwdin's projections of the states", "program": "our DFT code", "known_error": "In our tests on 61 crystals, our DFT code and VASP agreed within 0.05 eV on a centre and 1 point on a share nine times in ten, but another choice of orbitals often changes a share by 10 to 60% of itself, and typically moves a centre by 0.1 eV, or by 0.3 for an early metal's d and 0.7 for a metal's p."}, "notes": ["Our DFT code projects the states on free atoms' orbitals, made orthogonal by Löwdin's method, and our own script averages over energy, so counts and shares are approximate.", "A shell's centre is the mean energy of the middle 80% of its filled states, over all its element's atoms, and its marks are the means around their 10% and 90% points. Its count includes its share of the bonds, so a formally empty shell has one too.", "Energies are from the Fermi level, and states are counted down to −12 eV, or −17 for La 5d and Sc 3d. A shell may have gaps between its marks, so its centre is a mean and needn't be a level. Weight in a distant band can pull a mark far out, and the centre too.", "Densities of states are of both spins, and are converged to about 5%, except beside narrow peaks and in dips. Those at the Fermi level are averaged over about 0.1 eV, so beside a steep edge they take in its tail.", "The rest of the states lies in shells that aren't named, such as most elements' outer s, or in no orbital, as between the atoms. Most metals' empty p shells aren't projected on, so their neighbours' counts and shares take in part of that weight.", "The d shells of La and Sc are wide enough to take in part of the neighbours' states, so their weight in the filled states and at the Fermi level can be too high.", "The f shell of La is empty in the free atom, so its count is mixed in from other states, and its weight in the filled states and at the Fermi level depends much on the projection."], "caution": "The crystal's structure or ground state is in some doubt; see the notes after the results.", "values": {"filled_shells": {"La 5d": {"electrons_per_atom": 2.7, "centre_eV": -1.1, "lower_mark_eV": -2.6, "upper_mark_eV": -0.2}, "La 4f": {"electrons_per_atom": 0.1, "centre_eV": -0.62, "lower_mark_eV": -1.6, "upper_mark_eV": -0.1}, "Sc 3d": {"electrons_per_atom": 1.5, "centre_eV": -0.84, "lower_mark_eV": -1.8, "upper_mark_eV": -0.1}}, "states_at_the_fermi_level_per_eV_per_atom": 1.21, "mean_states_per_eV_per_atom_in_ranges_from_the_fermi_level": {"−1.5 to 0 eV": 1.06, "−0.3 to 0 eV": 0.96, "0 to 0.3 eV": 1.34, "0 to 1.5 eV": 1.35}, "shares_at_the_fermi_level_percent": {"La 5d": 60, "Sc 3d": 19, "La 4f": 6, "the rest": 16}, "states_at_the_fermi_level_per_eV_per_atom_of_its_element": {"La 5d": 1.44, "La 4f": 0.14, "Sc 3d": 1.35}}, "structure": {"cell": {"a": 3.951, "c": 12.124}, "sites": [["La", "1a", 0, 0, 0], ["La", "2g", 0, 0, 0.3313], ["Sc", "1d", 0.5, 0.5, 0.5], ["Mg", "2h", 0.5, 0.5, 0.1685]], "relaxed_in": "r²SCAN", "starting_structure": "a calculated one from the Alexandria database"}, "ground_state": {"method": "r²SCAN", "program": "our DFT code", "energy_above_hull_meV_per_atom": 46, "magnetic_order": "ferrimagnetic", "kind_of_order_is_decided_in_this_method": false}, "notes_on_the_results": {"notes": ["Within 1.5 eV of the Fermi level the density of states, per eV and atom and averaged over about 0.1 eV, is highest (1.70) at the upper end of that range. Within 1.5 eV of the Fermi level it is lowest (0.42) at the lower end of that range.", "The remaining notes are on the crystal's structure and ground state.", "The magnetic order is undecided, since the lowest states are too close to rank with confidence. DFT often gives a metal weak moments that the real one lacks, so this one's may not be real."]}, "run_times": {"this_property": ["Our DFT code, r²SCAN single point with density of states, 2 runs (6 atoms, 1,734-point k-mesh for the density of states, spin-polarised): 26 s (243 k-points) and 54 s (980 k-points) on 16 vCPUs (AMD EPYC)."]}}